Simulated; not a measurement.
{"material": "amorphous Si₀.₈Ba₀.₂O₁.₈ on 4H-SiC", "family": "amorphous insulators on GaN and silicon carbide", "design": {"channel": "4H-SiC", "host": "Si", "guest": "Ba", "share": 0.2, "nitrogen": 0}, "what": "one periodic stack of amorphous Si₀.₈Ba₀.₂O₁.₈ and 4H-SiC(0001), with two interfaces", "formula": "Ba7C120H24O75Si148", "method": "Quenched from the melt with the learned potential PET-MAD, and partly relaxed in r²SCAN with the channel's inner planes held. The barriers use this stack's line-up, HSE06 edges for the channel, and dielectric-dependent PBE0 edges for the vibrating glass. The channel is two mirrored halves, whose backs are capped with hydrogen and face each other across a gap.", "check_against_measurements": {"summary": "Barriers for holes were compared with 18 photoemission values from three groups, mostly of simple oxides on GaN. A change of insulator within one group's values was 0.63 eV off, against 1.03 eV for predicting no change, but among the metal oxides alone it was hardly better than predicting no change. Barriers for electrons failed the same check (1.6 eV off, no better than no change), and oxynitrides, the interface's own dipole and the other properties are unchecked.", "properties": {"barrier for holes": {"bar": "missed, with an error in a change of 0.63 eV, where 0.5 was allowed and predicting no change gives 1.03", "least_change_taken_as_resolved": "0.65 eV"}}, "failed": {"barrier for electrons": "an error in a change of 1.63 eV, against a bar of 0.50 and 1.60 for predicting no change"}}, "known_limit": "Against 12 measured cases on GaN and SiC, ten of this method's conduction edges were within about 0.8 eV, as often high as low. MgO's was about 3 eV too low, and that of an oxide of Al and Ti 1.5 eV too high. So a change in the barrier for electrons between insulators was no better than predicting none.", "caveats": ["By our own rule, a cell is partly crystallised if its cations' strongest Bragg peak is over half a perfect crystal's. Glassy ones have 0.15 to 0.4 of it, and some lie between.", "The hybrid's gaps of these glasses can miss those of real films by about 2 eV either way. Silica's is 9.9 eV against a measured 8.9 (Afanas'ev and Stesmans, 2000), and MgO's barriers on GaN are 2.3 eV for holes and 0.1 for electrons, against a measured 1.2 and 2.8 (Supardan and colleagues, 2019)."], "against_photoemission": "This very pair wasn't compared. In the check's SiO₂ on 4H-SiC, the insulator's conduction edge over the channel's valence edge is 0.13 eV above one group's measured value, and the barrier for holes is 0.88 eV above one group's measured value. This design may miss by another amount.", "quench_ps": 13.8, "partly_crystallised": false, "strongest_bragg_peak_of_the_cations": 0.235, "barriers_ev": {"electrons": 2.068, "holes": 2.647}, "r2scan_gap_at_one_k_point_ev": 3.008, "largest_force_left_ev_angstrom": 0.085, "structure_from_learned_potential": {"lattice_angstrom": [[9.228, 5.328, 0.0], [-9.228, 5.328, 0.0], [0.0, 0.0, 46.234]], "sites_fractional": [["Si", 0.0002, 0.5122, 0.5926], ["Si", 0.17, 0.8351, 0.5922], ["Si", 0.994, 0.993, 0.5938], ["Si", 0.1693, 0.3366, 0.5924], ["Si", 0.329, 0.6622, 0.5912], ["Si", 0.3325, 0.1659, 0.5952], ["Si", 0.4916, 0.4966, 0.5925], ["Si", 0.6583, 0.8302, 0.5918], ["Si", 0.4962, 0.9992, 0.5936], ["Si", 0.6704, 0.3342, 0.5937], ["Si", 0.8247, 0.6648, 0.5905], ["Si", 0.832, 0.1686, 0.5933], ["C", 0.167, 0.6692, 0.578], ["C", 0.333, 0.0011, 0.5793], ["C", 0.1614, 0.163, 0.5807], ["C", 0.3308, 0.499, 0.5769], ["C", 0.495, 0.8332, 0.579], ["C", 0.5012, 0.3331, 0.5806], ["C", 0.6593, 0.6651, 0.5782], ["C", 0.8305, 0.9994, 0.5804], ["C", 0.6645, 0.1652, 0.5797], ["C", 0.8306, 0.501, 0.5785], ["C", 0.9985, 0.8312, 0.5794], ["C", 0.999, 0.3385, 0.5809], ["Si", 0.1667, 0.667, 0.5377], ["Si", 0.3336, 0.0004, 0.5385], ["Si", 0.1656, 0.1656, 0.5391], ["Si", 0.333, 0.4997, 0.5374], ["Si", 0.499, 0.8334, 0.5382], ["Si", 0.5003, 0.3331, 0.5391], ["Si", 0.6647, 0.666, 0.5378], ["Si", 0.8333, 0.0003, 0.5387], ["Si", 0.6658, 0.1662, 0.5386], ["Si", 0.8325, 0.4997, 0.5379], ["Si", 0.0003, 0.8335, 0.5382], ["Si", 0.9999, 0.3346, 0.5389], ["C", 0.1667, 0.5, 0.5248], ["C", 0.3333, 0.8333, 0.5248], ["C", 0.1667, 1.0, 0.5248], ["C", 0.3333, 0.3333, 0.5248], ["C", 0.5, 0.6667, 0.5248], ["C", 0.5, 0.1667, 0.5248], ["C", 0.6667, 0.5, 0.5248], ["C", 0.8333, 0.8333, 0.5248], ["C", 0.6667, 1.0, 0.5248], ["C", 0.8333, 0.3333, 0.5248], ["C", 0.0, 0.6667, 0.5248], ["C", 0.0, 0.1667, 0.5248], ["Si", 0.1667, 0.5, 0.4838], ["Si", 0.3333, 0.8333, 0.4838], ["Si", 0.1667, 1.0, 0.4838], ["Si", 0.3333, 0.3333, 0.4838], ["Si", 0.5, 0.6667, 0.4838], ["Si", 0.5, 0.1667, 0.4838], ["Si", 0.6667, 0.5, 0.4838], ["Si", 0.8333, 0.8333, 0.4838], ["Si", 0.6667, 1.0, 0.4838], ["Si", 0.8333, 0.3333, 0.4838], ["Si", 0.0, 0.6667, 0.4838], ["Si", 0.0, 0.1667, 0.4838], ["C", 0.1667, 0.6667, 0.4702], ["C", 0.3333, 0.0, 0.4702], ["C", 0.1667, 0.1667, 0.4702], ["C", 0.3333, 0.5, 0.4702], ["C", 0.5, 0.8333, 0.4702], ["C", 0.5, 0.3333, 0.4702], ["C", 0.6667, 0.6667, 0.4702], ["C", 0.8333, 0.0, 0.4702], ["C", 0.6667, 0.1667, 0.4702], ["C", 0.8333, 0.5, 0.4702], ["C", 0.0, 0.8333, 0.4702], ["C", 0.0, 0.3333, 0.4702], ["Si", 0.1667, 0.6667, 0.4293], ["Si", 0.3333, 0.0, 0.4293], ["Si", 0.1667, 0.1667, 0.4293], ["Si", 0.3333, 0.5, 0.4293], ["Si", 0.5, 0.8333, 0.4293], ["Si", 0.5, 0.3333, 0.4293], ["Si", 0.6667, 0.6667, 0.4293], ["Si", 0.8333, 0.0, 0.4293], ["Si", 0.6667, 0.1667, 0.4293], ["Si", 0.8333, 0.5, 0.4293], ["Si", 0.0, 0.8333, 0.4293], ["Si", 0.0, 0.3333, 0.4293], ["C", 1.0, 0.5, 0.4159], ["C", 0.1667, 0.8333, 0.4159], ["C", 0.0, 0.0, 0.4159], ["C", 0.1667, 0.3333, 0.4159], ["C", 0.3333, 0.6667, 0.4159], ["C", 0.3333, 0.1667, 0.4159], ["C", 0.5, 0.5, 0.4159], ["C", 0.6667, 0.8333, 0.4159], ["C", 0.5, 1.0, 0.4159], ["C", 0.6667, 0.3333, 0.4159], ["C", 0.8333, 0.6667, 0.4159], ["C", 0.8333, 0.1667, 0.4159], ["Si", 1.0, 0.5, 0.3749], ["Si", 0.1667, 0.8333, 0.3749], ["Si", 0.0, 0.0, 0.3749], ["Si", 0.1667, 0.3333, 0.3749], ["Si", 0.3333, 0.6667, 0.3749], ["Si", 0.3333, 0.1667, 0.3749], ["Si", 0.5, 0.5, 0.3749], ["Si", 0.6667, 0.8333, 0.3749], ["Si", 0.5, 1.0, 0.3749], ["Si", 0.6667, 0.3333, 0.3749], ["Si", 0.8333, 0.6667, 0.3749], ["Si", 0.8333, 0.1667, 0.3749], ["C", 0.1667, 0.6667, 0.3612], ["C", 0.3333, 0.0, 0.3612], ["C", 0.1667, 0.1667, 0.3612], ["C", 0.3333, 0.5, 0.3612], ["C", 0.5, 0.8333, 0.3612], ["C", 0.5, 0.3333, 0.3612], ["C", 0.6667, 0.6667, 0.3612], ["C", 0.8333, 0.0, 0.3612], ["C", 0.6667, 0.1667, 0.3612], ["C", 0.8333, 0.5, 0.3612], ["C", 0.0, 0.8333, 0.3612], ["C", 0.0, 0.3333, 0.3612], ["H", 0.1667, 0.6667, 0.3381], ["H", 0.3333, 0.0, 0.3381], ["H", 0.1667, 0.1667, 0.3381], ["H", 0.3333, 0.5, 0.3381], ["H", 0.5, 0.8333, 0.3381], ["H", 0.5, 0.3333, 0.3381], ["H", 0.6667, 0.6667, 0.3381], ["H", 0.8333, 0.0, 0.3381], ["H", 0.6667, 0.1667, 0.3381], ["H", 0.8333, 0.5, 0.3381], ["H", 0.0, 0.8333, 0.3381], ["H", 0.0, 0.3333, 0.3381], ["Si", 0.0059, 0.5071, 0.0012], ["Si", 0.1738, 0.8408, 0.0001], ["Si", 0.9962, 0.9999, 0.9999], ["Si", 0.1691, 0.3386, 0.9964], ["Si", 0.3371, 0.6698, 0.0007], ["Si", 0.3352, 0.1671, 0.9994], ["Si", 0.5009, 0.5024, 0.9982], ["Si", 0.6669, 0.8352, 0.0007], ["Si", 0.502, 0.9996, 0.0029], ["Si", 0.6616, 0.3314, 0.0021], ["Si", 0.8368, 0.6643, 0.9985], ["Si", 0.834, 0.1771, 0.9997], ["C", 0.1716, 0.6732, 0.0138], ["C", 0.3364, 0.0038, 0.0146], ["C", 0.1667, 0.169, 0.0114], ["C", 0.3328, 0.5009, 0.0126], ["C", 0.5018, 0.8331, 0.0156], ["C", 0.4973, 0.3343, 0.0137], ["C", 0.672, 0.6694, 0.0123], ["C", 0.8328, 0.006, 0.0128], ["C", 0.667, 0.168, 0.015], ["C", 0.8337, 0.4993, 0.0137], ["C", 0.0017, 0.8342, 0.0126], ["C", 0.0045, 0.3381, 0.0128], ["Si", 0.1678, 0.6681, 0.0546], ["Si", 0.3336, 0.0007, 0.055], ["Si", 0.1669, 0.1678, 0.0535], ["Si", 0.3328, 0.4996, 0.0538], ["Si", 0.5002, 0.8327, 0.0554], ["Si", 0.499, 0.3334, 0.0544], ["Si", 0.6677, 0.6669, 0.0538], ["Si", 0.833, 0.0012, 0.0542], ["Si", 0.667, 0.1668, 0.0552], ["Si", 0.8332, 0.5001, 0.0546], ["Si", 1.0, 0.8332, 0.0541], ["Si", 0.0014, 0.3341, 0.0541], ["C", 0.1667, 0.5, 0.068], ["C", 0.3333, 0.8333, 0.068], ["C", 0.1667, 1.0, 0.068], ["C", 0.3333, 0.3333, 0.068], ["C", 0.5, 0.6667, 0.068], ["C", 0.5, 0.1667, 0.068], ["C", 0.6667, 0.5, 0.068], ["C", 0.8333, 0.8333, 0.068], ["C", 0.6667, 1.0, 0.068], ["C", 0.8333, 0.3333, 0.068], ["C", 0.0, 0.6667, 0.068], ["C", 0.0, 0.1667, 0.068], ["Si", 0.1667, 0.5, 0.1089], ["Si", 0.3333, 0.8333, 0.1089], ["Si", 0.1667, 1.0, 0.1089], ["Si", 0.3333, 0.3333, 0.1089], ["Si", 0.5, 0.6667, 0.1089], ["Si", 0.5, 0.1667, 0.1089], ["Si", 0.6667, 0.5, 0.1089], ["Si", 0.8333, 0.8333, 0.1089], ["Si", 0.6667, 1.0, 0.1089], ["Si", 0.8333, 0.3333, 0.1089], ["Si", 0.0, 0.6667, 0.1089], ["Si", 0.0, 0.1667, 0.1089], ["C", 0.1667, 0.6667, 0.1226], ["C", 0.3333, 0.0, 0.1226], ["C", 0.1667, 0.1667, 0.1226], ["C", 0.3333, 0.5, 0.1226], ["C", 0.5, 0.8333, 0.1226], ["C", 0.5, 0.3333, 0.1226], ["C", 0.6667, 0.6667, 0.1226], ["C", 0.8333, 0.0, 0.1226], ["C", 0.6667, 0.1667, 0.1226], ["C", 0.8333, 0.5, 0.1226], ["C", 0.0, 0.8333, 0.1226], ["C", 0.0, 0.3333, 0.1226], ["Si", 0.1667, 0.6667, 0.1634], ["Si", 0.3333, 0.0, 0.1634], ["Si", 0.1667, 0.1667, 0.1634], ["Si", 0.3333, 0.5, 0.1634], ["Si", 0.5, 0.8333, 0.1634], ["Si", 0.5, 0.3333, 0.1634], ["Si", 0.6667, 0.6667, 0.1634], ["Si", 0.8333, 0.0, 0.1634], ["Si", 0.6667, 0.1667, 0.1634], ["Si", 0.8333, 0.5, 0.1634], ["Si", 0.0, 0.8333, 0.1634], ["Si", 0.0, 0.3333, 0.1634], ["C", 1.0, 0.5, 0.1769], ["C", 0.1667, 0.8333, 0.1769], ["C", 0.0, 0.0, 0.1769], ["C", 0.1667, 0.3333, 0.1769], ["C", 0.3333, 0.6667, 0.1769], ["C", 0.3333, 0.1667, 0.1769], ["C", 0.5, 0.5, 0.1769], ["C", 0.6667, 0.8333, 0.1769], ["C", 0.5, 1.0, 0.1769], ["C", 0.6667, 0.3333, 0.1769], ["C", 0.8333, 0.6667, 0.1769], ["C", 0.8333, 0.1667, 0.1769], ["Si", 1.0, 0.5, 0.2178], ["Si", 0.1667, 0.8333, 0.2178], ["Si", 0.0, 0.0, 0.2178], ["Si", 0.1667, 0.3333, 0.2178], ["Si", 0.3333, 0.6667, 0.2178], ["Si", 0.3333, 0.1667, 0.2178], ["Si", 0.5, 0.5, 0.2178], ["Si", 0.6667, 0.8333, 0.2178], ["Si", 0.5, 1.0, 0.2178], ["Si", 0.6667, 0.3333, 0.2178], ["Si", 0.8333, 0.6667, 0.2178], ["Si", 0.8333, 0.1667, 0.2178], ["C", 0.1667, 0.6667, 0.2315], ["C", 0.3333, 0.0, 0.2315], ["C", 0.1667, 0.1667, 0.2315], ["C", 0.3333, 0.5, 0.2315], ["C", 0.5, 0.8333, 0.2315], ["C", 0.5, 0.3333, 0.2315], ["C", 0.6667, 0.6667, 0.2315], ["C", 0.8333, 0.0, 0.2315], ["C", 0.6667, 0.1667, 0.2315], ["C", 0.8333, 0.5, 0.2315], ["C", 0.0, 0.8333, 0.2315], ["C", 0.0, 0.3333, 0.2315], ["H", 0.1667, 0.6667, 0.2546], ["H", 0.3333, 0.0, 0.2546], ["H", 0.1667, 0.1667, 0.2546], ["H", 0.3333, 0.5, 0.2546], ["H", 0.5, 0.8333, 0.2546], ["H", 0.5, 0.3333, 0.2546], ["H", 0.6667, 0.6667, 0.2546], ["H", 0.8333, 0.0, 0.2546], ["H", 0.6667, 0.1667, 0.2546], ["H", 0.8333, 0.5, 0.2546], ["H", 0.0, 0.8333, 0.2546], ["H", 0.0, 0.3333, 0.2546], ["O", 0.3766, 0.9855, 0.6826], ["Si", 0.5207, 0.0162, 0.9078], ["O", 0.8294, 0.1769, 0.629], ["Si", 0.8403, 0.9758, 0.8271], ["O", 0.7568, 0.063, 0.8347], ["Si", 0.3351, 0.5174, 0.6447], ["O", 0.0945, 0.3903, 0.851], ["O", 0.1267, 0.6403, 0.6771], ["O", 0.828, 0.4298, 0.928], ["O", 0.0383, 0.696, 0.919], ["O", 0.1949, 0.8537, 0.7284], ["O", 0.4679, 0.6289, 0.6685], ["Si", 0.6666, 0.7715, 0.7765], ["O", 0.789, 0.8314, 0.7522], ["O", 0.3307, 0.1583, 0.6291], ["O", 0.6338, 0.7227, 0.877], ["Si", 0.2617, 0.0026, 0.9428], ["Si", 0.075, 0.6947, 0.6492], ["O", 0.7496, 0.4606, 0.7712], ["O", 0.3071, 0.13, 0.719], ["O", 0.3576, 0.6944, 0.9653], ["O", 0.9844, 0.0762, 0.8076], ["O", 0.9706, 0.9836, 0.9652], ["O", 0.8954, 0.9378, 0.8569], ["O", 0.4785, 0.354, 0.7505], ["O", 0.9829, 0.7623, 0.6664], ["O", 0.0814, 0.414, 0.9086], ["O", 0.2358, 0.3253, 0.7271], ["Ba", 0.2418, 0.1152, 0.8698], ["O", 0.8596, 0.6896, 0.8802], ["O", 0.4655, 0.4962, 0.6272], ["O", 0.544, 0.8123, 0.771], ["O", 0.1658, 0.3567, 0.8007], ["O", 0.9934, 0.217, 0.7581], ["Si", 0.1498, 0.323, 0.9249], ["O", 0.8065, 0.669, 0.6256], ["O", 0.1345, 0.0011, 0.9231], ["O", 0.2886, 0.3411, 0.9082], ["Si", 0.7824, 0.2714, 0.6498], ["O", 0.9595, 0.4338, 0.8051], ["Ba", 0.7083, 0.0117, 0.7289], ["Si", 0.3108, 0.2432, 0.7428], ["O", 0.969, 0.9574, 0.6303], ["O", 0.8398, 0.2655, 0.8753], ["O", 0.3727, 0.0181, 0.9166], ["O", 0.0015, 0.5549, 0.6272], ["Si", 0.8037, 0.8065, 0.881], ["O", 0.5015, 0.981, 0.9676], ["Si", 0.0855, 0.2016, 0.7848], ["Si", 0.5879, 0.4397, 0.7768], ["Si", 0.9853, 0.0029, 0.9308], ["O", 0.2126, 0.4506, 0.6725], ["O", 0.6475, 0.3108, 0.967], ["Si", 0.706, 0.1519, 0.8554], ["O", 0.3314, 0.1448, 0.9639], ["O", 0.7321, 0.8278, 0.8101], ["O", 0.5053, 0.8651, 0.9193], ["Ba", 0.4639, 0.5903, 0.8371], ["O", 0.83, 0.2104, 0.9646], ["O", 0.9997, 0.6831, 0.7845], ["O", 0.7792, 0.515, 0.8256], ["O", 0.0214, 0.5323, 0.9663], ["Si", 0.746, 0.2749, 0.9455], ["O", 0.9741, 0.1597, 0.7027], ["O", 0.1923, 0.8623, 0.9645], ["O", 0.8534, 0.6487, 0.9628], ["O", 0.574, 0.902, 0.6755], ["Si", 0.515, 0.0102, 0.6638], ["O", 0.1966, 0.358, 0.627], ["Si", 0.0034, 0.4062, 0.878], ["O", 0.3181, 0.6432, 0.6264], ["O", 0.0636, 0.4334, 0.7182], ["Si", 0.114, 0.4597, 0.8182], ["Ba", 0.9283, 0.7133, 0.7315], ["O", 0.5616, 0.0359, 0.8738], ["Si", 0.8754, 0.8019, 0.6481], ["O", 0.4756, 0.0219, 0.7377], ["Ba", 0.2982, 0.812, 0.778], ["Si", 0.0637, 0.2815, 0.7256], ["Si", 0.9415, 0.5851, 0.9436], ["Si", 0.081, 0.4718, 0.6835], ["O", 0.6465, 0.824, 0.6268], ["O", 0.5335, 0.38, 0.8614], ["O", 0.6543, 0.1673, 0.6722], ["Si", 0.022, 0.7072, 0.8833], ["O", 0.7621, 0.8023, 0.672], ["O", 0.7079, 0.34, 0.6287], ["O", 0.1434, 0.8514, 0.8693], ["O", 0.2488, 0.6184, 0.8168], ["O", 0.6475, 0.234, 0.835], ["O", 0.2095, 0.1682, 0.7717], ["Ba", 0.1797, 0.1607, 0.6683], ["Si", 0.5016, 0.8378, 0.9536], ["O", 0.1642, 0.3447, 0.9608], ["O", 0.4945, 0.9939, 0.6292], ["Si", 0.8825, 0.5318, 0.7973], ["O", 0.8503, 0.8805, 0.9132], ["O", 0.177, 0.828, 0.6279], ["Si", 0.6041, 0.7808, 0.6604], ["O", 0.0128, 0.1571, 0.9201], ["O", 0.9183, 0.3752, 0.67], ["O", 0.6525, 0.1584, 0.9217], ["O", 0.5941, 0.5935, 0.7815], ["Ba", 0.5721, 0.4914, 0.9154], ["O", 0.5009, 0.5012, 0.9643], ["Si", 0.6232, 0.3725, 0.8347], ["O", 0.0033, 0.5544, 0.8714], ["O", 0.6462, 0.8386, 0.9652], ["O", 0.5175, 0.3488, 0.8063], ["Si", 0.342, 0.9916, 0.7178]]}, "structure_after_r2scan": {"lattice_angstrom": [[9.228, 5.328, 0.0], [-9.228, 5.328, 0.0], [0.0, 0.0, 46.234]], "sites_fractional": [["Si", 0.0005, 0.51, 0.5925], ["Si", 0.1703, 0.8331, 0.5922], ["Si", 0.9951, 0.992, 0.5938], ["Si", 0.1697, 0.3353, 0.5925], ["Si", 0.3296, 0.6612, 0.5912], ["Si", 0.3341, 0.1648, 0.595], ["Si", 0.4928, 0.4956, 0.5923], ["Si", 0.6595, 0.8292, 0.5917], ["Si", 0.497, 0.9977, 0.5935], ["Si", 0.6714, 0.3332, 0.5937], ["Si", 0.8259, 0.664, 0.5905], ["Si", 0.8323, 0.1671, 0.5933], ["C", 0.1675, 0.6676, 0.5781], ["C", 0.3335, 0.9995, 0.5794], ["C", 0.1625, 0.1622, 0.5808], ["C", 0.3314, 0.4981, 0.577], ["C", 0.4958, 0.8319, 0.5791], ["C", 0.5023, 0.3324, 0.5806], ["C", 0.6606, 0.6642, 0.5783], ["C", 0.8314, 0.9984, 0.5805], ["C", 0.6649, 0.164, 0.5797], ["C", 0.8313, 0.5002, 0.5786], ["C", 0.9994, 0.8303, 0.5794], ["C", 0.9995, 0.3369, 0.5809], ["Si", 0.1669, 0.6667, 0.5378], ["Si", 0.3336, 1.0, 0.5386], ["Si", 0.1657, 0.1654, 0.5392], ["Si", 0.3331, 0.4996, 0.5375], ["Si", 0.4989, 0.8331, 0.5382], ["Si", 0.5007, 0.333, 0.5391], ["Si", 0.6648, 0.6657, 0.5379], ["Si", 0.8334, 0.0001, 0.5387], ["Si", 0.6658, 0.166, 0.5387], ["Si", 0.8326, 0.4997, 0.538], ["Si", 0.0005, 0.8333, 0.5383], ["Si", 0.0001, 0.3344, 0.5389], ["C", 0.1667, 0.5, 0.5248], ["C", 0.3333, 0.8333, 0.5248], ["C", 0.1667, 1.0, 0.5248], ["C", 0.3333, 0.3333, 0.5248], ["C", 0.5, 0.6667, 0.5248], ["C", 0.5, 0.1667, 0.5248], ["C", 0.6667, 0.5, 0.5248], ["C", 0.8333, 0.8333, 0.5248], ["C", 0.6667, 1.0, 0.5248], ["C", 0.8333, 0.3333, 0.5248], ["C", 0.0, 0.6667, 0.5248], ["C", 0.0, 0.1667, 0.5248], ["Si", 0.1667, 0.5, 0.4838], ["Si", 0.3333, 0.8333, 0.4838], ["Si", 0.1667, 1.0, 0.4838], ["Si", 0.3333, 0.3333, 0.4838], ["Si", 0.5, 0.6667, 0.4838], ["Si", 0.5, 0.1667, 0.4838], ["Si", 0.6667, 0.5, 0.4838], ["Si", 0.8333, 0.8333, 0.4838], ["Si", 0.6667, 1.0, 0.4838], ["Si", 0.8333, 0.3333, 0.4838], ["Si", 0.0, 0.6667, 0.4838], ["Si", 0.0, 0.1667, 0.4838], ["C", 0.1667, 0.6667, 0.4702], ["C", 0.3333, 0.0, 0.4702], ["C", 0.1667, 0.1667, 0.4702], ["C", 0.3333, 0.5, 0.4702], ["C", 0.5, 0.8333, 0.4702], ["C", 0.5, 0.3333, 0.4702], ["C", 0.6667, 0.6667, 0.4702], ["C", 0.8333, 0.0, 0.4702], ["C", 0.6667, 0.1667, 0.4702], ["C", 0.8333, 0.5, 0.4702], ["C", 0.0, 0.8333, 0.4702], ["C", 0.0, 0.3333, 0.4702], ["Si", 0.1667, 0.6667, 0.4293], ["Si", 0.3333, 0.0, 0.4293], ["Si", 0.1667, 0.1667, 0.4293], ["Si", 0.3333, 0.5, 0.4293], ["Si", 0.5, 0.8333, 0.4293], ["Si", 0.5, 0.3333, 0.4293], ["Si", 0.6667, 0.6667, 0.4293], ["Si", 0.8333, 0.0, 0.4293], ["Si", 0.6667, 0.1667, 0.4293], ["Si", 0.8333, 0.5, 0.4293], ["Si", 0.0, 0.8333, 0.4293], ["Si", 0.0, 0.3333, 0.4293], ["C", 1.0, 0.5, 0.4159], ["C", 0.1667, 0.8333, 0.4159], ["C", 0.0, 0.0, 0.4159], ["C", 0.1667, 0.3333, 0.4159], ["C", 0.3333, 0.6667, 0.4159], ["C", 0.3333, 0.1667, 0.4159], ["C", 0.5, 0.5, 0.4159], ["C", 0.6667, 0.8333, 0.4159], ["C", 0.5, 1.0, 0.4159], ["C", 0.6667, 0.3333, 0.4159], ["C", 0.8333, 0.6667, 0.4159], ["C", 0.8333, 0.1667, 0.4159], ["Si", 1.0, 0.5, 0.3749], ["Si", 0.1667, 0.8333, 0.3749], ["Si", 0.0, 0.0, 0.3749], ["Si", 0.1667, 0.3333, 0.3749], ["Si", 0.3333, 0.6667, 0.3749], ["Si", 0.3333, 0.1667, 0.3749], ["Si", 0.5, 0.5, 0.3749], ["Si", 0.6667, 0.8333, 0.3749], ["Si", 0.5, 1.0, 0.3749], ["Si", 0.6667, 0.3333, 0.3749], ["Si", 0.8333, 0.6667, 0.3749], ["Si", 0.8333, 0.1667, 0.3749], ["C", 0.1667, 0.6667, 0.3612], ["C", 0.3333, 0.0, 0.3612], ["C", 0.1667, 0.1667, 0.3612], ["C", 0.3333, 0.5, 0.3612], ["C", 0.5, 0.8333, 0.3612], ["C", 0.5, 0.3333, 0.3612], ["C", 0.6667, 0.6667, 0.3612], ["C", 0.8333, 0.0, 0.3612], ["C", 0.6667, 0.1667, 0.3612], ["C", 0.8333, 0.5, 0.3612], ["C", 0.0, 0.8333, 0.3612], ["C", 0.0, 0.3333, 0.3612], ["H", 0.1667, 0.6667, 0.3381], ["H", 0.3333, 0.0, 0.3381], ["H", 0.1667, 0.1667, 0.3381], ["H", 0.3333, 0.5, 0.3381], ["H", 0.5, 0.8333, 0.3381], ["H", 0.5, 0.3333, 0.3381], ["H", 0.6667, 0.6667, 0.3381], ["H", 0.8333, 0.0, 0.3381], ["H", 0.6667, 0.1667, 0.3381], ["H", 0.8333, 0.5, 0.3381], ["H", 0.0, 0.8333, 0.3381], ["H", 0.0, 0.3333, 0.3381], ["Si", 0.0056, 0.505, 0.0014], ["Si", 0.1733, 0.839, 0.0003], ["Si", 0.9959, 0.9978, 1.0], ["Si", 0.1682, 0.3355, 0.9967], ["Si", 0.3363, 0.668, 0.0007], ["Si", 0.3347, 0.1651, 0.9995], ["Si", 0.5009, 0.501, 0.998], ["Si", 0.6671, 0.8339, 0.0006], ["Si", 0.5017, 0.9985, 0.0029], ["Si", 0.6617, 0.33, 0.002], ["Si", 0.8371, 0.6628, 0.9985], ["Si", 0.8337, 0.175, 0.9998], ["C", 0.1711, 0.6715, 0.0139], ["C", 0.3364, 0.0024, 0.0146], ["C", 0.1663, 0.1669, 0.0114], ["C", 0.3326, 0.4993, 0.0125], ["C", 0.5016, 0.832, 0.0155], ["C", 0.4974, 0.3331, 0.0135], ["C", 0.6719, 0.6681, 0.0121], ["C", 0.833, 0.0046, 0.0128], ["C", 0.6667, 0.1666, 0.0149], ["C", 0.8334, 0.4977, 0.0137], ["C", 0.0015, 0.8328, 0.0126], ["C", 0.0042, 0.3362, 0.0128], ["Si", 0.1679, 0.6679, 0.0546], ["Si", 0.3337, 0.0005, 0.0549], ["Si", 0.1668, 0.1673, 0.0535], ["Si", 0.3327, 0.4993, 0.0537], ["Si", 0.5001, 0.8325, 0.0553], ["Si", 0.4989, 0.3331, 0.0542], ["Si", 0.6678, 0.6667, 0.0537], ["Si", 0.833, 0.0011, 0.0542], ["Si", 0.6668, 0.1664, 0.0551], ["Si", 0.833, 0.4997, 0.0545], ["Si", 0.9999, 0.8328, 0.054], ["Si", 0.0012, 0.3337, 0.0541], ["C", 0.1667, 0.5, 0.068], ["C", 0.3333, 0.8333, 0.068], ["C", 0.1667, 1.0, 0.068], ["C", 0.3333, 0.3333, 0.068], ["C", 0.5, 0.6667, 0.068], ["C", 0.5, 0.1667, 0.068], ["C", 0.6667, 0.5, 0.068], ["C", 0.8333, 0.8333, 0.068], ["C", 0.6667, 1.0, 0.068], ["C", 0.8333, 0.3333, 0.068], ["C", 0.0, 0.6667, 0.068], ["C", 0.0, 0.1667, 0.068], ["Si", 0.1667, 0.5, 0.1089], ["Si", 0.3333, 0.8333, 0.1089], ["Si", 0.1667, 1.0, 0.1089], ["Si", 0.3333, 0.3333, 0.1089], ["Si", 0.5, 0.6667, 0.1089], ["Si", 0.5, 0.1667, 0.1089], ["Si", 0.6667, 0.5, 0.1089], ["Si", 0.8333, 0.8333, 0.1089], ["Si", 0.6667, 1.0, 0.1089], ["Si", 0.8333, 0.3333, 0.1089], ["Si", 0.0, 0.6667, 0.1089], ["Si", 0.0, 0.1667, 0.1089], ["C", 0.1667, 0.6667, 0.1226], ["C", 0.3333, 0.0, 0.1226], ["C", 0.1667, 0.1667, 0.1226], ["C", 0.3333, 0.5, 0.1226], ["C", 0.5, 0.8333, 0.1226], ["C", 0.5, 0.3333, 0.1226], ["C", 0.6667, 0.6667, 0.1226], ["C", 0.8333, 0.0, 0.1226], ["C", 0.6667, 0.1667, 0.1226], ["C", 0.8333, 0.5, 0.1226], ["C", 0.0, 0.8333, 0.1226], ["C", 0.0, 0.3333, 0.1226], ["Si", 0.1667, 0.6667, 0.1634], ["Si", 0.3333, 0.0, 0.1634], ["Si", 0.1667, 0.1667, 0.1634], ["Si", 0.3333, 0.5, 0.1634], ["Si", 0.5, 0.8333, 0.1634], ["Si", 0.5, 0.3333, 0.1634], ["Si", 0.6667, 0.6667, 0.1634], ["Si", 0.8333, 0.0, 0.1634], ["Si", 0.6667, 0.1667, 0.1634], ["Si", 0.8333, 0.5, 0.1634], ["Si", 0.0, 0.8333, 0.1634], ["Si", 0.0, 0.3333, 0.1634], ["C", 1.0, 0.5, 0.1769], ["C", 0.1667, 0.8333, 0.1769], ["C", 0.0, 0.0, 0.1769], ["C", 0.1667, 0.3333, 0.1769], ["C", 0.3333, 0.6667, 0.1769], ["C", 0.3333, 0.1667, 0.1769], ["C", 0.5, 0.5, 0.1769], ["C", 0.6667, 0.8333, 0.1769], ["C", 0.5, 1.0, 0.1769], ["C", 0.6667, 0.3333, 0.1769], ["C", 0.8333, 0.6667, 0.1769], ["C", 0.8333, 0.1667, 0.1769], ["Si", 1.0, 0.5, 0.2178], ["Si", 0.1667, 0.8333, 0.2178], ["Si", 0.0, 0.0, 0.2178], ["Si", 0.1667, 0.3333, 0.2178], ["Si", 0.3333, 0.6667, 0.2178], ["Si", 0.3333, 0.1667, 0.2178], ["Si", 0.5, 0.5, 0.2178], ["Si", 0.6667, 0.8333, 0.2178], ["Si", 0.5, 1.0, 0.2178], ["Si", 0.6667, 0.3333, 0.2178], ["Si", 0.8333, 0.6667, 0.2178], ["Si", 0.8333, 0.1667, 0.2178], ["C", 0.1667, 0.6667, 0.2315], ["C", 0.3333, 0.0, 0.2315], ["C", 0.1667, 0.1667, 0.2315], ["C", 0.3333, 0.5, 0.2315], ["C", 0.5, 0.8333, 0.2315], ["C", 0.5, 0.3333, 0.2315], ["C", 0.6667, 0.6667, 0.2315], ["C", 0.8333, 0.0, 0.2315], ["C", 0.6667, 0.1667, 0.2315], ["C", 0.8333, 0.5, 0.2315], ["C", 0.0, 0.8333, 0.2315], ["C", 0.0, 0.3333, 0.2315], ["H", 0.1667, 0.6667, 0.2546], ["H", 0.3333, 0.0, 0.2546], ["H", 0.1667, 0.1667, 0.2546], ["H", 0.3333, 0.5, 0.2546], ["H", 0.5, 0.8333, 0.2546], ["H", 0.5, 0.3333, 0.2546], ["H", 0.6667, 0.6667, 0.2546], ["H", 0.8333, 0.0, 0.2546], ["H", 0.6667, 0.1667, 0.2546], ["H", 0.8333, 0.5, 0.2546], ["H", 0.0, 0.8333, 0.2546], ["H", 0.0, 0.3333, 0.2546], ["O", 0.3783, 0.9775, 0.6827], ["Si", 0.5207, 0.0136, 0.9078], ["O", 0.8297, 0.1738, 0.629], ["Si", 0.8423, 0.9616, 0.8273], ["O", 0.7528, 0.0429, 0.8354], ["Si", 0.3379, 0.5158, 0.6445], ["O", 0.098, 0.3789, 0.8517], ["O", 0.1269, 0.6337, 0.6773], ["O", 0.8301, 0.4261, 0.9278], ["O", 0.0429, 0.6894, 0.919], ["O", 0.2029, 0.8408, 0.7292], ["O", 0.4719, 0.6275, 0.6684], ["Si", 0.678, 0.7635, 0.7761], ["O", 0.8032, 0.8326, 0.7524], ["O", 0.3364, 0.1576, 0.629], ["O", 0.6363, 0.709, 0.8765], ["Si", 0.2617, 0.9988, 0.9431], ["Si", 0.0768, 0.6902, 0.6493], ["O", 0.7555, 0.4404, 0.7718], ["O", 0.3062, 0.116, 0.7194], ["O", 0.3572, 0.6924, 0.9652], ["O", 0.9825, 0.0636, 0.8072], ["O", 0.9689, 0.978, 0.9653], ["O", 0.8992, 0.9263, 0.8572], ["O", 0.4828, 0.3362, 0.7511], ["O", 0.9863, 0.7595, 0.6667], ["O", 0.0814, 0.4044, 0.9089], ["O", 0.2446, 0.3196, 0.7281], ["Ba", 0.2396, 0.1079, 0.8706], ["O", 0.8633, 0.6792, 0.8803], ["O", 0.4664, 0.4933, 0.627], ["O", 0.5521, 0.8004, 0.7716], ["O", 0.1737, 0.3404, 0.8026], ["O", 0.0025, 0.2139, 0.7586], ["Si", 0.1479, 0.3125, 0.9255], ["O", 0.8099, 0.6687, 0.6258], ["O", 0.133, 0.9935, 0.9232], ["O", 0.2863, 0.3276, 0.9089], ["Si", 0.7838, 0.2689, 0.6497], ["O", 0.9668, 0.4184, 0.8051], ["Ba", 0.7159, 0.0075, 0.7291], ["Si", 0.3141, 0.2305, 0.7432], ["O", 0.973, 0.9563, 0.6305], ["O", 0.8413, 0.2563, 0.8745], ["O", 0.3727, 0.016, 0.9166], ["O", 0.002, 0.5504, 0.6274], ["Si", 0.8059, 0.7945, 0.8811], ["O", 0.5009, 0.9793, 0.9675], ["Si", 0.0892, 0.1896, 0.7851], ["Si", 0.5966, 0.4271, 0.7763], ["Si", 0.9831, 0.9938, 0.931], ["O", 0.2181, 0.4479, 0.6729], ["O", 0.648, 0.3091, 0.9667], ["Si", 0.7074, 0.1401, 0.855], ["O", 0.3305, 0.142, 0.9638], ["O", 0.7384, 0.8122, 0.8103], ["O", 0.5054, 0.8629, 0.9194], ["Ba", 0.4753, 0.5782, 0.8349], ["O", 0.8283, 0.206, 0.9645], ["O", 0.0048, 0.6677, 0.7848], ["O", 0.7867, 0.5002, 0.826], ["O", 0.0221, 0.5282, 0.9664], ["Si", 0.746, 0.2717, 0.9455], ["O", 0.9838, 0.1513, 0.7034], ["O", 0.1924, 0.8589, 0.9646], ["O", 0.856, 0.646, 0.9627], ["O", 0.5803, 0.902, 0.6754], ["Si", 0.5181, 0.0075, 0.6637], ["O", 0.1981, 0.3562, 0.6271], ["Si", 0.0055, 0.3966, 0.8781], ["O", 0.3191, 0.6412, 0.6266], ["O", 0.0685, 0.425, 0.7183], ["Si", 0.1209, 0.4459, 0.8187], ["Ba", 0.9369, 0.7063, 0.7325], ["O", 0.5619, 0.0311, 0.8738], ["Si", 0.8804, 0.8011, 0.6483], ["O", 0.4823, 0.0149, 0.7375], ["Ba", 0.3105, 0.8041, 0.7787], ["Si", 0.0722, 0.2756, 0.726], ["Si", 0.9431, 0.5811, 0.9437], ["Si", 0.0839, 0.4657, 0.6836], ["O", 0.6481, 0.8219, 0.6267], ["O", 0.5396, 0.3638, 0.8618], ["O", 0.6544, 0.1663, 0.672], ["Si", 0.0262, 0.6984, 0.8835], ["O", 0.7657, 0.8006, 0.6719], ["O", 0.7109, 0.3389, 0.6287], ["O", 0.1476, 0.8424, 0.8693], ["O", 0.2562, 0.6042, 0.8167], ["O", 0.65, 0.2182, 0.833], ["O", 0.2114, 0.154, 0.7719], ["Ba", 0.1894, 0.1594, 0.668], ["Si", 0.5012, 0.8359, 0.9538], ["O", 0.1615, 0.3362, 0.961], ["O", 0.4958, 0.991, 0.6292], ["Si", 0.8889, 0.5157, 0.7976], ["O", 0.8499, 0.8695, 0.9133], ["O", 0.1777, 0.8239, 0.628], ["Si", 0.6082, 0.7796, 0.6602], ["O", 0.0097, 0.1474, 0.92], ["O", 0.92, 0.3681, 0.6706], ["O", 0.6518, 0.1579, 0.9213], ["O", 0.6109, 0.5852, 0.7784], ["Ba", 0.571, 0.4784, 0.9159], ["O", 0.5018, 0.5004, 0.9641], ["Si", 0.629, 0.3593, 0.8347], ["O", 0.0079, 0.5457, 0.8715], ["O", 0.6465, 0.8382, 0.9652], ["O", 0.5248, 0.3456, 0.8066], ["Si", 0.3464, 0.9812, 0.718]]}, "definitions": "The barrier for holes is the channel's valence edge less the insulator's, and that for electrons is the insulator's conduction edge less the channel's. By our own rule, the glass's valence edge passes over one filled level for every 20 anions, which in oxides usually puts it 0.2 to 0.7 eV under the highest, and with nitrogen can put it further. Its conduction edge passes over up to as many empty levels that are spread over fewer than ten atoms.", "run_times": ["r²SCAN and HSE06 on the channel's crystal (8 atoms): 8 s on 16 vCPUs (Intel Xeon).", "melt, quench and vibrations of the glass with PET-MAD, 6 runs (112 atoms): 2,638 to 3,218 s each on 4 vCPUs (AMD EPYC).", "r²SCAN relaxation of the glass in the DFT code, 6 runs (112 atoms): 131 to 828 s each on 16 vCPUs (AMD EPYC, Intel Xeon).", "levels of the glass in the DFT code, once with HSE06 and twice with dielectric-dependent PBE0, 6 runs (112 atoms): 359 to 433 s each on 16 vCPUs (AMD EPYC).", "melt and quench of the insulator on the channel with PET-MAD, 10 runs (278 atoms): 1,139 to 3,439 s each on 16 vCPUs (AMD EPYC, Intel Xeon).", "r²SCAN relaxation of the stack in the DFT code, 10 runs (374 atoms): 170 to 473 s each on 16 vCPUs (Intel Xeon)."]}